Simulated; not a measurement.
{"formula": "Ba2La2Mg2TiWO12", "space_group": "P-3m1", "property": "Bader charges", "method": {"name": "r²SCAN, with Bader's analysis of the density", "program": "our DFT code", "known_error": "In our tests on over 100 crystals, our DFT code's and VASP's mean charges of an element differed by 0.01 e in the median, and by about 0.3 e at most, in perchlorates, where our DFT code's match a calculation with all the electrons."}, "notes": ["Sites are numbered by element in the order of the structure's list, and are given only where an element's atoms differ by 0.05 e or more.", "A Bader charge is not an oxidation state: in a salt it's usually smaller, and in an alloy it also counts how the atoms share the space.", "Our own script averages the atoms' charges, and gives any maximum of the density on a bond between two like atoms of a non-metal or metalloid to those atoms.", "The values leave out spin–orbit coupling.", "The remaining notes are on the crystal's structure and ground state.", "The gap in r²SCAN is typically 20 to 30% too narrow, by our tests."], "caution": "The crystal's structure or ground state is in some doubt; see the notes after the results.", "values": {"mean_charges_e": {"Ba": 1.59, "La": 2.18, "Mg": 1.76, "Ti": 2.33, "W": 3.11, "O": -1.37}, "charges_of_unlike_sites_e": {"O1": -1.34, "O2": -1.41, "O3": -1.4, "O4": -1.34, "O5": -1.34, "O6": -1.4}, "mean_basin_volumes_Å3": {"Ba": 20.6, "La": 18.4, "Mg": 4.4, "Ti": 6.4, "W": 8.3, "O": 12.6}}, "structure": {"cell": {"a": 5.634, "c": 27.583}, "sites": [["Ba", "2c", 0, 0, 0.372], ["Ba", "2d", "1/3", "2/3", 0.2848], ["Ba", "2d", "1/3", "2/3", 0.5432], ["La", "2c", 0, 0, 0.1226], ["La", "2d", "1/3", "2/3", 0.0403], ["La", "2d", "1/3", "2/3", 0.8022], ["Mg", "2c", 0, 0, 0.2447], ["Mg", "2d", "1/3", "2/3", 0.4142], ["Mg", "2d", "1/3", "2/3", 0.9197], ["Ti", "1a", 0, 0, 0], ["Ti", "2d", "1/3", "2/3", 0.163], ["W", "1b", 0, 0, 0.5], ["W", "2d", "1/3", "2/3", 0.6713], ["O", "6i", 0.1602, 0.8398, 0.4593], ["O", "6i", 0.1636, 0.8364, 0.9603], ["O", "6i", 0.1659, 0.8341, 0.2005], ["O", "6i", 0.1751, 0.8249, 0.7125], ["O", "6i", 0.4935, 0.5065, 0.6307], ["O", "6i", 0.4975, 0.5025, 0.1224]], "relaxed_in": "r²SCAN", "starting_structure": "a calculated one from the Materials Project"}, "ground_state": {"method": "r²SCAN", "program": "our DFT code", "energy_above_hull_meV_per_atom": 45, "magnetic_order": "none"}, "notes_on_the_results": {"notes": ["The remaining notes are on the crystal's structure and ground state.", "Another structure of this formula, one from the Materials Project in space group C2/m, lies 25 meV per atom below the crystal."]}, "run_times": {"this_property": ["Our DFT code, r²SCAN single point with Bader charges (60 atoms, 98 k-points): 45 s on 16 vCPUs (Intel Xeon)."]}}